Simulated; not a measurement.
{"formula": "CsAu2F7", "space_group": "C2/c", "property": "point defect", "of": {"defect": "F vacancy", "site": ["F", "8f", 0.1322, 0.0333, 0.0486]}, "method": {"name": "r²SCAN supercell at one k-point, searched from several starting structures in PBEsol, corrected for its size, and set against HSE06's band edges", "program": "VASP 6.6.1, with our DFT code for the band edges and the permittivity, our DFT code for the search for higher spins, and pydefect 0.10.1 for the correction", "known_error": "Seven anion vacancies' levels were 0.6 eV from measured ones on average; formation energies were 0.5 eV off for Schottky and Frenkel pairs, nearly all in halides, and a like calculation of neutral oxygen vacancies was 0.8 eV off."}, "notes": ["F₂ is taken as no richer than at 1000 K and 1 bar, and all else is at 0 K.", "The remaining notes are on the crystal's structure and ground state.", "In our tests on compounds of Rh, Ir, Pd, Pt or Au with oxygen or a halogen, the gap in r²SCAN was typically 30 to 50% narrower than HSE06's, which may itself be too wide.", "With spin–orbit coupling a gap in r²SCAN is usually too narrow, so it needn't be nearer the real one than the gap without."], "caution": "Some of these results are doubtful; see the notes after them.", "values": {"host_band_gap_eV": 4.01, "stable_charges": null, "transition_levels": [{"charges": "+1/0", "above_valence_band_eV": null, "below_conduction_band_eV": null}, {"charges": "0/-1", "above_valence_band_eV": 3.16, "below_conduction_band_eV": 0.85}], "formation_energy_with_fermi_level_at_valence_band_top_eV": {"+1": null, "0": 0.97, "-1": 4.13}, "formation_energy_with_fermi_level_in_mid_gap_eV": 0.97, "growth_for_these_energies": {"favours_the_defect": "most", "chemical_potentials_from_elements_at_0_K_eV": {"F": -1.51}, "in_equilibrium_with": ["solid CsAuF₄ from the Materials Project", "solid Au₃F₈ from the Materials Project"]}, "opposite_growth": {"chemical_potentials_from_elements_at_0_K_eV": {"F": -1.09}, "in_equilibrium_with": ["F₂ gas at 1000 K and 1 bar"], "adds_to_formation_energy_eV": 0.42}, "unpaired_electrons": {"+1": 0, "0": 1, "-1": 0}}, "structure": {"cell": {"a": 11.452, "b": 10.803, "c": 7.464, "beta": 125.14}, "sites": [["Cs", "4e", 0, 0.193, 0.25], ["Au", "8f", 0.1868, 0.3999, 0.8533], ["F", "4e", 0, 0.6805, 0.25], ["F", "8f", 0.1322, 0.0333, 0.0486], ["F", "8f", 0.1421, 0.453, 0.4478], ["F", "8f", 0.2328, 0.2509, 0.7628]], "relaxed_in": "r²SCAN", "starting_structure": "a calculated one from the Materials Project"}, "ground_state": {"method": "r²SCAN", "program": "our DFT code", "energy_above_hull_meV_per_atom": 0, "magnetic_order": "none"}, "notes_on_the_results": {"notes": ["Charges from +1 to −3 were calculated, in a supercell of 80 atoms whose images lie 11.5 Å apart. There, at one mean-value k-point, away from Γ, VASP relaxed eleven defect structures with PBEsol, and then, with r²SCAN, the best at each charge that the defect held. A relaxation stops, often at its first step in the second functional, once it is predicted to gain under 4 meV more in the first or 8 meV in the second, and that gain is counted. One that runs out of steps may have up to 50 meV left. The size correction (after Kumagai and Oba) uses a static permittivity of 4.0 to 5.3 by axis. Of three sites it is on the one that is lowest at a charge of +1, by 0.09 and 1.42 eV in PBEsol. Its other charges were started only there, and on another site its levels may differ. Of the four sites that F has, only three were calculated.", "Aligned by the mean electrostatic potential, HSE06's valence-band top lies 1.06 eV below r²SCAN's, and its conduction-band bottom 0.64 eV above r²SCAN's, whose gap is 2.30 eV with the supercell's settings. These values leave out spin–orbit coupling, which narrows the ground state's gap by 0.13 eV. Unless it is said below, a deep level stays put while those edges move, so its depth changes by that edge's shift.", "At a charge of +1, one F atom nearby moves 1.3 Å, to lie between two empty sites, and then has 2 Au at 2.02 to 2.04 Å, while 2 other F atoms move 0.7 to 0.8 Å. At a charge of 0, with one unpaired electron and 61% of the atoms' spin on one Au, its nearest Au (at first 1.90 Å away) moves about 0.4 Å inwards. At a charge of −1, its nearest Au (at first 1.90 Å away) moves about 0.55 Å inwards.", "Where a closed shell's last filled and first empty orbitals lay close in energy and were at least partly localised, our DFT code relaxed it in r²SCAN both without spin and as a triplet. For the charge of +1, where they lay 0.83 eV apart, the triplet lies 1.96 eV higher than the closed shell once the spread carriers have moved with the band edges (0.89 eV higher before). For the charge of −1, where they lay 0.30 eV apart, the triplet lies 1.01 eV higher than the closed shell once the spread carriers have moved with the band edges (0.37 eV higher before). No state with opposed spins and no net moment was sought.", "The following capture's numbers are only for information, and aren't settled, since the energy of one of its two charges isn't. At a charge of +1 the defect can capture an electron from the conduction-band bottom, which frees 2.30 eV. The energy that the atoms then give to phonons is uncertain, since before they move the captured carrier may lie partly in a band, so it isn't given, and nor is what follows from it. Any error in HSE06's gap passes into these energies. The electron is taken from its band's edge, though by this method it first traps itself in this crystal, by 0.93 eV, which would lower the zero-phonon line by as much.", "This method gives each carrier all of its band edge's move from r²SCAN to HSE06, or none of it, though a carrier may really take a part. Carriers that several atoms near the defect share are given none, which may leave the calculated state too low at a charge of +1. So the energy at a charge of +1 turns on that, and isn't settled. That leaves the list of stable charges and the level (+1/0) unsettled.", "These numbers aren't settled, and are only for information. The charges that came out stable are +1, 0 and −1. With the Fermi level at the valence-band top, the formation energy came out at −0.73 eV at a charge of +1. Counted from the valence-band top, the runs put the level (+1/0) at 1.71 eV.", "By this method, the last electron at a charge of −1 is bound hardly more deeply, if at all, than one that traps itself in the perfect crystal, which gains 0.93 eV with its self-interaction avoided. So it may belong or pass to the host, and that charge may not be stable. Only the nearest neighbours are listed, so longer bonds may be left out. HSE06 often makes so wide a gap too narrow, by a few tenths of an eV or, in the widest, by over 2 eV, so levels may lie further from one edge or both than is given, and one just inside the true gap may be missed. The edges' error also passes into the formation energies of charged states, and of those with a shallow or localised carrier."]}, "run_times": {"this_property": ["Our DFT code, r²SCAN single point (20 atoms, 3×3×3 k-mesh): 12 s on 4 vCPUs (Intel Xeon).", "Our DFT code, HSE06 single point with band energies (20 atoms, 3×3×3 k-mesh, bands at 6 k-points): 2.6 min on 16 vCPUs (AMD EPYC).", "Our DFT code, r²SCAN single point with band energies (20 atoms, 48 k-points, bands at 4 k-points): 27 s on 4 vCPUs (Intel Xeon).", "Our DFT code, r²SCAN DFPT Γ-point phonons, permittivity and Born charges with their ground state (20 atoms, 45 k-points, further k-points of its own for the field's response): 76 s on 16 vCPUs (AMD EPYC).", "pydefect, finite-size charge corrections, 13 runs: 2 to 3 s each on 4 vCPUs, summing to 28 s.", "Our DFT code, r²SCAN relaxation of a supercell's atoms, to compare its spins, 4 runs (79 atoms, 1 k-point): from 7.5 min (9 steps) to 40 min (spin-polarised, 24 steps) on 4 vCPUs (Intel Xeon), summing to 69 min.", "Its runs, timed or not, include those on the perfect crystal, and any on an element, but not those behind its hull of competing phases."]}}